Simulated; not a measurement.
{"formula": "ScTa2Fe3", "space_group": "P4/mmm", "property": "optical response and colour of a metal", "method": {"name": "r²SCAN", "program": "dft", "known_error": "In our tests on 21 metals, its reflectance near 633 nm missed the measured one by 4 percentage points in the median, but by 19 to 28 in copper, TiN and AuAl₂, and in an earlier test by 38 in VN."}, "notes": ["The spectrum is that of independent particles, without local fields or spin–orbit coupling. The free electrons' damping isn't calculated, but taken as 0.1 eV. The transitions between bands are smeared by 0.1 eV, and their lifetimes, which would smooth peaks and dips, are left out.", "A reflectance is a flat surface's at normal incidence, and the colour is that of its mirror reflection in daylight. They and ε are means over polarisations. The film is free-standing and has that mean ε, and the sunlight is AM1.5G. The sphere is far smaller than the wavelength, and a value for a range is a mean over photon energy.", "These are the figures of the magnetic order that is given, and can change much with that order. The plasma energy and colour can be far off if the moments are false. Its magnetic order, with its orbitals, has less symmetry than the structure, and so adds to any difference between polarisations. Domains, or warmth, would average that part out.", "The lowest plasmon is taken as the first energy at which ε₁ rises through zero with an ε₂ under 2, or under 5 if that zero is sharp. The strongest peak of energy loss can lie far higher. Over 8 eV ε₁ often grazes zero, so the plasmon can be many eV wide, and another zero could have counted. Its energy hasn't been tested against measurement.", "The remaining notes are on the crystal's structure and ground state.", "r²SCAN puts the magnetic metals Cr, Fe and Co too low in energy beside many of their compounds, so one that has been made can seem unstable, most of all where that element is among its competing phases.", "r²SCAN can give a metal moments that are too large, or that the real one lacks, and can choose the wrong order."], "caution": "The crystal's structure or ground state is in some doubt; see the notes after the results.", "values": {"unscreened_plasma_energy_of_free_electrons_eV": 3.22, "polarisation_of_plasmon_and_onset": "none, as they are those of the mean ε", "lowest_plasmon_eV": 19.44, "interband_onset_eV": null, "reflectance_percent": {"450 nm": 53, "550 nm": 52, "633 nm": 52, "650 nm": 52}, "permittivity_at_633_nm": {"ε1": 8.0, "ε2": 23}, "interband_ε2": {"0.5 eV": 37, "0.75 eV": 34, "1 eV": 35, "1.25 eV": 32, "1.5 eV": 27, "2 eV": 23, "3 eV": 23, "5 eV": 15}, "colour_CIELAB": {"L*": 77, "a*": 0, "b*": -1, "C*": 1}, "sunlight_absorbed_by_an_opaque_piece_percent": 44, "daylight_through_a_10_nm_film_percent": 19, "width_of_hyperbolic_range_eV": null, "absorption_of_a_small_sphere_in_water_um2_per_um3": {"400 to 700 nm": 9.9, "700 to 1350 nm": 4.2}, "mean_interband_ε2_from_800_to_2500_nm": 33}, "structure": {"cell": {"a": 3.055, "c": 9.435}, "sites": [["Sc", "1a", 0, 0, 0], ["Ta", "2g", 0, 0, 0.3338], ["Fe", "1d", 0.5, 0.5, 0.5], ["Fe", "2h", 0.5, 0.5, 0.1868]], "relaxed_in": "r²SCAN", "starting_structure": "a calculated one from the Alexandria database"}, "ground_state": {"method": "r²SCAN", "program": "dft", "energy_above_hull_meV_per_atom": 75, "magnetic_order": "antiferromagnetic"}, "notes_on_the_results": {"notes": ["The free electrons' plasma energy is 3.22 eV (3.3 across c and 3.1 along c). The mean ε₁ first rises through zero at 0.62 eV, but with an ε₂ of 37 that is too damped to count as a plasmon. The lowest zero that is sharp, or has little loss, is the plasmon at 19.44 eV.", "The mean ε₂ of the transitions between bands is already over 1 at 0.3 eV, the lowest energy that is looked at, so no onset is given. A clear window, in which it stays under 1 just above the plasmon, is looked for only where the plasmon lies under 5 eV.", "At 633 nm, depending on the polarisation, the reflectance runs from 49 to 54%, a contrast of 6 points by the unrounded values.", "The absorption of a small sphere of it in water has no strong, clear peak between 0.5 and 5 eV, but rises to 35 μm² per μm³ by 5 eV. The sphere's plasmon needs ε₁ near −3.5 and a small ε₂.", "From 2.91 eV to 3.36 eV, ε₁ is negative for one polarisation and positive for another, and that is the widest of several such stretches. But to count as hyperbolic it has to be larger in size than ε₂ in both, and no such range is 0.05 eV wide. Within that stretch it comes nearest at 3.16 eV, where ε is −0.23 + 23i across c and 1.3 + 19i along c.", "The order of its spins splits polarisations that the structure makes alike, so its contrast between polarisations and any hyperbolic range may owe something to that order, and aren't given as values.", "The remaining notes are on the crystal's structure and ground state.", "In its magnetic order, a distortion strains the crystal by up to 1.0%, which is averaged out in the structure that is given."]}, "run_times": {"this_property": ["r²SCAN single point with independent-particle optics (12 atoms, 512 k-points, 203 bands, k·p interpolation between the k-points, spin-polarised): 3.4 min on 16 vCPUs (AMD EPYC)."]}}